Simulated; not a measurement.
{"formula": "Mg3Te2Se", "space_group": "Cc", "property": "Seebeck coefficient against doping and temperature", "of": {"carriers": "holes"}, "method": {"name": "Boltzmann equation at a constant relaxation time, on HSE06's bands with spin–orbit coupling, as our own script fitted them to its levels and r²SCAN's", "program": "The DFT code and BoltzTraP2 26.3.1"}, "notes": ["BoltzTraP2 interpolated the bands from 158 k-points that symmetry leaves distinct, and misses further points near the edges by about 1 meV.", "Each mass is that of one parabolic band with as many holes and the same conductivity or Seebeck coefficient.", "The values without an axis are for grains of all orientations side by side. In so low a symmetry the axes are the conductivity's principal ones, which are found anew at each doping and temperature.", "While one sign of carrier conducts, the coefficient depends on how the relaxation time changes with energy, and not on its length. The second set of values has scattering in proportion to the density of states, which in doped crystals missed measurements by more, nearly always falling short, and sometimes had the wrong sign.", "The highest power factor is sought among the dopings of 10¹⁷ to 10²¹ per cm³ that give the coefficient the carriers' own sign, and leave the Fermi level within 0.5 eV of the gap.", "Doping only moves the Fermi level in the static crystal's bands, which is crude at 10²¹ per cm³. Phonon drag and polarons are left out, and whether the crystal can be so doped or so heated isn't calculated.", "The remaining notes are on the crystal's structure and ground state.", "The gap in r²SCAN+rVV10 is typically 20 to 30% too narrow, by our tests.", "With spin–orbit coupling a gap in r²SCAN+rVV10 is usually too narrow, so it needn't be nearer the real one than the gap without."], "caution": "Some of these results are doubtful; see the notes after them.", "values": {"net_doping_per_cm3": [1e+18, 1e+19, 1e+20, 1e+21], "seebeck_coefficient_microvolt_per_K": {"300 K": [538, 344, 180, 68], "600 K": [666, 468, 278, 110], "900 K": [718, 520, 324, 138]}, "seebeck_coefficient_with_scattering_by_density_of_states_microvolt_per_K": {"300 K": [424, 233, 87, 24], "600 K": [562, 365, 183, 62], "900 K": [637, 440, 248, 92]}, "seebeck_coefficient_by_axis_microvolt_per_K": {"best conducting": {"300 K": [523, 330, 167, 70], "600 K": [657, 460, 270, 110], "900 K": [713, 515, 319, 134]}, "second": {"300 K": [549, 356, 195, 76], "600 K": [682, 484, 293, 117], "900 K": [731, 533, 336, 146]}, "third": {"300 K": [573, 378, 200, 52], "600 K": [670, 472, 277, 99], "900 K": [716, 518, 321, 134]}}, "conductivity_over_relaxation_time_1e18_per_ohm_m_s": {"300 K": [0.026, 0.25, 2.2, 17], "600 K": [0.019, 0.19, 1.8, 15], "900 K": [0.016, 0.16, 1.5, 13]}, "conductivity_over_relaxation_time_by_axis_1e18_per_ohm_m_s": {"best conducting": {"300 K": [0.046, 0.45, 3.8, 26], "600 K": [0.031, 0.31, 3.0, 23], "900 K": [0.025, 0.25, 2.4, 20]}, "second": {"300 K": [0.017, 0.17, 1.6, 14], "600 K": [0.015, 0.15, 1.4, 13], "900 K": [0.013, 0.13, 1.3, 11]}, "third": {"300 K": [0.013, 0.13, 1.3, 11], "600 K": [0.012, 0.12, 1.1, 8.9], "900 K": [0.0095, 0.095, 0.93, 7.6]}}, "fermi_level_below_the_valence_band_top_eV": {"300 K": [-0.09, -0.03, 0.05, 0.18], "600 K": [-0.26, -0.14, -0.01, 0.16], "900 K": [-0.45, -0.27, -0.09, 0.13]}, "conductivity_mass_in_electron_masses": {"300 K": [1.1, 1.1, 1.3, 1.7], "600 K": [1.5, 1.5, 1.5, 1.9], "900 K": [1.8, 1.8, 1.8, 2.2]}, "seebeck_mass_in_electron_masses": {"300 K": [1.4, 1.4, 1.7, 2.3], "600 K": [1.9, 1.9, 2.0, 2.0], "900 K": [1.9, 1.9, 1.9, 1.8]}, "highest_power_factor_over_relaxation_time_1e10_W_per_m_K2_s": {"300 K": 9.3, "600 K": 21, "900 K": 26}, "doping_at_that_power_factor_per_cm3": {"300 K": 4e+20, "600 K": 5e+20, "900 K": 6e+20}, "seebeck_coefficient_at_that_power_factor_microvolt_per_K": {"300 K": 104, "600 K": 158, "900 K": 177}, "gap_of_these_bands_eV": 2.98}, "structure": {"cell": {"a": 7.672, "b": 13.301, "c": 7.658, "beta": 109.33}, "sites": [["Mg", "4a", 0, 0.0735, 0], ["Mg", "4a", 0.0055, 0.239, 0.5225], ["Mg", "4a", 0.0302, 0.416, 0.023], ["Te", "4a", 0.3851, 0.0843, 0.1393], ["Te", "4a", 0.3874, 0.254, 0.6392], ["Se", "4a", 0.3868, 0.4202, 0.1406]], "relaxed_in": "r²SCAN+rVV10", "starting_structure": "a calculated one from the Alexandria database"}, "ground_state": {"method": "r²SCAN+rVV10", "program": "dft", "energy_above_hull_meV_per_atom": 18, "magnetic_order": "none"}, "notes_on_the_results": {"notes": ["The bands are r²SCAN's, corrected by a fit to HSE06's own levels at 38 k-points. Near the edges the fit misses a point that is left out of it by about 4 meV, on average.", "The bands have a gap of 2.98 eV, against a gap of 2.81 eV in r²SCAN with spin–orbit coupling.", "Within 0.3 eV of their top, the valence bands have maxima at Γ (one valley) and at Γ (one valley, 0.08 eV lower)."], "on_the_method": {"known_error": "In our only tests with gaps over 1 eV in r²SCAN, on three oxides and TiCoSb, whose gaps reach 2.2 eV, it fell short of all 14 measured coefficients, typically by a third."}}, "run_times": {"this_property": ["r²SCAN single point, 2 runs (12 atoms): 9 s (3×3×3 k-mesh) and 24 s (5×5×5 k-mesh) on 4 vCPUs (AMD EPYC).", "r²SCAN single point with band energies (12 atoms, 3×3×3 k-mesh, bands at 72 k-points): 13 s on 16 vCPUs (AMD EPYC).", "r²SCAN single point with band energies (12 atoms, 3×3×3 k-mesh, bands at 13 k-points): 17 s on 4 vCPUs (AMD EPYC).", "r²SCAN+SOC single point with band energies, 6 runs (12 atoms, 3×3×3 k-mesh): from 21 s (bands at 4 k-points) to 78 s (bands at 70 k-points) on 16 vCPUs (AMD EPYC), summing to 4.6 min.", "Gaussian-process model of a hybrid's correction to the bands, 3 runs: 2 s each on 4 vCPUs (AMD EPYC), summing to 6 s.", "HSE06+SOC single point with band energies, 4 runs (12 atoms, 18 k-points, light settings): from 1.9 min (bands at 6 k-points) to 3.8 min (bands at 9 k-points) on 32 vCPUs (AMD EPYC), summing to 12 min.", "BoltzTraP2, band interpolation and Boltzmann transport (12 atoms, 20 bands, 158 irreducible k-points): 9 s on 4 vCPUs (AMD EPYC).", "BoltzTraP2, band interpolation and search for valleys (12 atoms, 20 bands, 158 irreducible k-points): 4 s on 4 vCPUs (AMD EPYC).", "Together these used 7.6 vCPU-hours."]}}